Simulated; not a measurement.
{"formula": "K3GdP2", "space_group": "Ibam", "property": "orbital make-up of the electronic states", "method": {"name": "r²SCAN+rVV10, with Löwdin's projections of the states", "program": "our DFT code", "known_error": "In our tests on 61 crystals, our DFT code and VASP agreed within 0.05 eV on a centre and 1 point on a share nine times in ten, but another choice of orbitals often changes a share by 10 to 60% of itself, and typically moves a centre by 0.1 eV, or by 0.3 for an early metal's d and 0.7 for a metal's p."}, "notes": ["Our DFT code projects the states on free atoms' orbitals, made orthogonal by Löwdin's method, and our own script averages over energy, so counts and shares are approximate.", "A shell's centre is the mean energy of the middle 80% of its filled states, over all its element's atoms, and its marks are the means around their 10% and 90% points. Its count includes its share of the bonds, so a formally empty shell has one too.", "r²SCAN puts Gd's filled 4f states about 3 eV too high, and its empty ones too low.", "Energies are from the valence-band top, and states are counted down to −12 eV, or −17 for K 3p, Gd 5d and P 3p. A shell may have gaps between its marks, so its centre is a mean and needn't be a level. Weight in a distant band can pull a mark far out, and the centre too.", "The shares of the highest filled and the lowest empty state are means over any states that are degenerate with them. Those within 0.3 eV can differ, since a flatter band nearby can outweigh that state.", "The d shell of Gd is wide enough to take in part of the neighbours' states, so its weight in the filled states can be too high.", "These states are calculated without spin–orbit coupling, which would split Gd 4f.", "The remaining notes are on the crystal's structure and ground state.", "The gap in r²SCAN+rVV10 is typically 20 to 30% too narrow, by our tests.", "r²SCAN+rVV10 can choose the wrong magnetic order, or give one to a crystal that really has none."], "caution": "Some of these results are doubtful; see the notes after them.", "values": {"filled_shells": {"K 3p": {"electrons_per_atom": 6.0, "centre_eV": -14.56, "lower_mark_eV": -14.7, "upper_mark_eV": -14.2}, "Gd 5d": {"electrons_per_atom": 2.1, "centre_eV": null, "lower_mark_eV": null, "upper_mark_eV": -0.6}, "Gd 4f": {"electrons_per_atom": 7.1, "centre_eV": -4.35, "lower_mark_eV": -4.4, "upper_mark_eV": -4.3}, "P 3p": {"electrons_per_atom": 4.4, "centre_eV": -0.89, "lower_mark_eV": -1.7, "upper_mark_eV": -0.4}}, "shares_within_0.3_eV_of_the_valence_band_top_percent": {"P 3p": 90, "Gd 5d": 3, "Gd 4f": 1, "the rest": 6}, "shares_within_0.3_eV_of_the_conduction_band_bottom_percent": {"Gd 5d": 45, "P 3p": 6, "Gd 4f": 1, "the rest": 48}, "shares_of_the_highest_filled_state_percent": {"P 3p": 93, "Gd 5d": 1, "Gd 4f": 1, "the rest": 5}, "shares_of_the_lowest_empty_state_percent": {"Gd 4f": 5, "P 3p": 2, "Gd 5d": 1, "the rest": 91}, "other_spins_edge_below_the_valence_band_top_eV": 0.18, "other_spins_edge_above_the_conduction_band_bottom_eV": 0.02, "top_and_bottom_have_opposite_spins": true}, "structure": {"cell": {"a": 7.742, "b": 14.922, "c": 7.138}, "sites": [["K", "4a", 0, 0, 0.25], ["K", "8j", 0.2101, 0.3071, 0], ["Gd", "4b", 0.5, 0, 0.25], ["P", "8j", 0.1958, 0.5987, 0]], "relaxed_in": "r²SCAN+rVV10", "starting_structure": "a calculated one from the Open Quantum Materials Database"}, "ground_state": {"method": "r²SCAN+rVV10", "program": "our DFT code", "energy_above_hull_meV_per_atom": 57, "magnetic_order": "ferromagnetic", "kind_of_order_is_decided_in_this_method": false}, "notes_on_the_results": {"notes": ["Part of Gd 5d lies far down, among the s bands, which pull its lower mark down to −7.9 eV, and can pull its centre too, which comes out at −1.76 eV, so neither is given as a value.", "The highest energy at which K 3p holds most of the states is −14.06 eV, and the next band begins 5.20 eV above that.", "The rest of the states lies in shells that aren't named, such as most elements' outer s, or in no orbital, as between the atoms. At the conduction-band bottom it is so large that the named shells are a poor description. Most metals' empty p shells aren't projected on, so their neighbours' counts and shares take in part of that weight.", "The remaining notes are on the crystal's structure and ground state.", "The magnetic order is undecided, since the lowest states are too close to rank with confidence.", "The gap depends on the order: in r²SCAN+rVV10 and on the same k-points, another state, with opposed spins and no net moment, has a gap that is 0.05 eV wider."]}, "run_times": {"this_property": ["Our DFT code, r²SCAN+rVV10 single point with density of states (12 atoms, 4×4×4 k-mesh, 9×9×9 k-mesh for the density of states, spin-polarised): 4.1 min on 16 vCPUs (Intel Xeon)."]}}